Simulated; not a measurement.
{"formula": "Na3SbS4", "space_group": "P-42_1c", "property": "a first look at the phonon spectrum and its stability", "method": {"name": "harmonic phonons in a learned potential, starting from the crystal as relaxed in r²SCAN", "program": "the learned potential PET-OMat", "settings": {"potential": "PET-OMat"}, "run_in": "PET-OMat", "by_quantity": ["standard entropy: PET-OMat, harmonic, on a structure that the potential relaxed and DFT didn't, at 298 K", "heat capacity: PET-OMat, harmonic, at constant volume, on a structure that the potential relaxed and DFT didn't, at 298 K", "highest phonon at Γ without LO–TO splitting: PET-OMat, harmonic, on a structure that the potential relaxed and DFT didn't"], "in_general": "The potential, and not DFT, relaxes the crystal. Force constants come from moving each atom in a supercell. A potential has no electric fields or spins, so the LO–TO splitting is missing. In PET-MAD, 14 of 217 non-magnetic crystals known at room temperature have imaginary modes, and nine in ten of the stable ones' entropies lie within 8% of measured ones (CRC Handbook; Robie and Hemingway, 1995). The potential gives the forces, and no DFT is run. Our own scripts relax the crystal, and find the force constants and frequencies at the calculated wavevectors. phonopy interpolates, and the scripts sum over its modes."}, "notes": ["Dispersion: every mode's frequency in cm⁻¹ along three lines from Γ, in the reciprocal axes of the conventional cell, up to the wave that doubles the primitive cell. A point with * is interpolated."], "values": {"has_no_imaginary_phonon_by_a_learned_potential": true, "lowest_optical_phonon_at_Γ_(negative_if_imaginary)_by_a_learned_potential_in_cm⁻¹": 17, "highest_phonon_at_Γ_without_the_LO_shift_by_a_learned_potential_in_cm⁻¹": 380, "lowest_phonon_among_the_waves_that_double_the_cell_(negative_if_imaginary)_by_a_learned_potential_in_cm⁻¹": 16, "most_imaginary_phonon_(negative_or_0_if_there_is_none)_by_a_learned_potential_in_cm⁻¹": 0, "top_of_the_phonon_spectrum_by_a_learned_potential_in_cm⁻¹": 386, "mean_phonon_frequency_by_a_learned_potential_in_cm⁻¹": 159, "ratio_of_the_lowest_phonon_gap's_upper_edge_to_its_lower_(1_if_there_is_no_gap)_by_a_learned_potential": 1.64, "zero-point_energy_by_a_learned_potential_in_meV_per_atom": 29.7, "vibrational_entropy_at_298_K_by_a_learned_potential_in_J/(K·mol_of_atoms)": 37.6, "harmonic_heat_capacity_at_298_K_by_a_learned_potential_in_J/(K·mol_of_atoms)": 23.4}, "structure": {"cell": {"a": 7.133, "c": 7.34}, "sites": [["Na", "2a", 0, 0, 0], ["Na", "4d", 0, 0.5, 0.0783], ["Sb", "2b", 0, 0, 0.5], ["S", "8e", 0.1702, 0.2104, 0.3191]], "relaxed_in": "r²SCAN", "starting_structure": "a measured one from the Crystallography Open Database"}, "notes_on_the_results": {"notes": ["Harmonic phonons in the learned potential PET-OMat, which learned PBE, from moving each atom in a supercell at least 20 Å across. The potential itself relaxed the crystal, to 24.12 Å³ per atom, and every value here is for that structure, which DFT didn't relax. The potential has no electric fields, so a polar insulator's LO–TO splitting is missing, and the top of its spectrum may be too low.", "Stability: no mode is imaginary at the wavevectors that were calculated, and the interpolation finds none between them, though it can miss a weak instability to a uniform strain.", "At Γ the optical modes are at 17 (×2), 52 (×2), 56, 60, 70, 71 (×2), 84 (×2), 104 (×2), 104, 120 (×2), 120, 125, 125, 130 (×2), 133, 134, 150, 151 (×2), 156, 163 (×2), 166, 174, 181, 184 (×2), 192, 201 (×2), 348, 349, 368 (×2), 368, 378 and 380 (×2) cm⁻¹. The whole spectrum's top is 386 cm⁻¹.", "On the zone's boundary, where a wave doubles the cell, the lowest mode at each point is 16 cm⁻¹ at Z, 24 cm⁻¹ at M, 28 cm⁻¹ at X, 36 cm⁻¹ at R and 50 cm⁻¹ at A. The softest has 61% of its kinetic energy on Na and 30% on S, and moves the atoms mostly perpendicular to c. Na moves furthest.", "Branches, with each element's share of their kinetic energy: 40 from 0 to 212 cm⁻¹ (45% Na, 44% S, 11% Sb); 2 from 348 to 350 cm⁻¹ (100% S); 6 from 368 to 386 cm⁻¹ (76% S, 24% Sb). The widest gap between them spans 136 cm⁻¹. The lowest gap runs from 212 to 348 cm⁻¹, and the frequency of its upper edge is 1.64 times that of its lower edge.", "The mean frequency is 159 cm⁻¹. By element it is 113 for Na, 158 for Sb and 194 for S. At 298 K the root-mean-square displacement along one axis, averaged over all directions, is 0.248 Å for Na, 0.128 Å for Sb and 0.173 Å for S. No displacement here counts as a value, and each may be far off, since they rest on a mode that is too near zero beside the calculation's noise.", "The zero-point energy is 29.7 meV per atom, and the vibrational free energy, with it, is −34 meV per atom at 298 K, −181 at 600 K and −435 at 1000 K. At 298 K the entropy is 37.6 and the heat capacity at constant volume 23.4 J/(K·mol of atoms), which is 94% of 3R. These leave out anharmonicity, thermal expansion and any part of the electrons or spins.", "Along (ζ, 0, 0), ζ = 0: 0 (×3), 17 (×2), 52 (×2), 56, 60, 70, 71 (×2), 84 (×2), 104 (×2), 104, 120 (×2), 120, 125 (×2), 130 (×2), 133, 134, 150, 151 (×2), 156, 163 (×2), 166, 174, 181, 184 (×2), 192, 201 (×2), 348, 349, 368 (×2), 368, 378, 380 (×2); ζ = 1/4*: 20, 22, 23, 39, 40, 52, 55, 61, 66, 72, 72, 73, 88, 88, 95, 104, 105, 113, 120, 121, 123, 125, 128, 131, 134, 135, 144, 153, 156, 158, 159, 161, 167, 173, 182, 184, 192, 195, 201, 206, 349, 349, 369, 370, 374, 376, 378, 384; ζ = 1/2: 28 (×2), 38 (×2), 57 (×2), 64 (×2), 66 (×2), 82 (×2), 92 (×2), 96 (×2), 104 (×2), 117 (×2), 124 (×2), 130 (×2), 134 (×2), 146 (×2), 158 (×2), 162 (×2), 167 (×2), 185 (×2), 190 (×2), 212 (×2), 349 (×2), 371 (×2), 372 (×2), 386 (×2).", "Along (ζ, ζ, 0), ζ = 0: as above; ζ = 1/4*: 13, 33, 36, 46, 52, 54, 60, 62, 63, 68, 75, 81, 85, 94, 98, 101, 106, 107, 117, 122, 122, 127 (×2), 131, 137, 137, 142, 147, 153, 158, 160, 164, 165, 174, 186, 188, 191, 198, 199, 204, 349, 349, 368, 370, 373, 377, 381, 382; ζ = 1/2: 24 (×2), 51 (×2), 54 (×2), 65 (×2), 79 (×2), 82 (×2), 93 (×2), 99 (×2), 107 (×2), 110 (×2), 127 (×2), 130 (×2), 134 (×2), 141 (×2), 151 (×2), 161 (×2), 180 (×2), 188 (×2), 190 (×2), 192 (×2), 349 (×2), 369 (×2), 373 (×2), 382 (×2).", "Along (0, 0, ζ), ζ = 0: as above; ζ = 1/4*: 6 (×2), 27 (×2), 36, 49 (×2), 69 (×2), 72, 75, 78, 84 (×2), 105 (×2), 108, 114, 117, 122 (×2), 124, 129 (×2), 131, 133, 154 (×2), 154, 162 (×2), 165, 166, 168, 186 (×2), 193, 195, 198 (×2), 348, 349, 369 (×2), 375, 377 (×2), 382; ζ = 1/2: 16 (×2), 28 (×2), 50 (×2), 64 (×2), 66 (×2), 85 (×2), 99 (×2), 101 (×2), 104 (×2), 114 (×2), 124 (×2), 128 (×2), 130 (×2), 158 (×2), 158 (×4), 171 (×2), 188 (×2), 194 (×2), 201 (×2), 349 (×2), 372 (×2), 373 (×2), 384 (×2)."]}, "run_times": {"this_calculation": ["The learned potential PET-OMat, relaxation, and finite-displacement phonons in a supercell (256 atoms, 96 displacements): 81 s on 4 vCPUs (AMD EPYC).", "phonopy, phonon spectrum and thermal properties from given force constants (16 atoms): 3 s on 4 vCPUs (AMD EPYC).", "phonopy, phonon dispersion from given force constants (16 atoms): 2 s on 4 vCPUs (AMD EPYC).", "Together these used 5.7 vCPU-minutes."]}}